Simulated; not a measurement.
{"formula": "SmScO3", "space_group": "Pnma", "property": "relaxed structure and ground state", "method": {"name": "BEEF-vdW", "program": "VASP 6.6.1", "in_general": "The crystal is relaxed with density functional theory in VASP, a plane-wave PAW code, using BEEF-vdW, a nonlocal van der Waals functional that was trained on molecules, solids and surfaces, with spin. DFT starts from a learned potential's guess (PET-MAD or PET-OMat) where that lies near the starting structure, and from the starting structure too where the guess goes far. A few collinear magnetic orders are tried wherever a moment survives, and the relaxation keeps the starting symmetry unless such an order lowers it. All this is at 0 K, for perfectly ordered crystals, without zero-point energy, spin–orbit coupling or a Hubbard U. VASP gives the energies, forces and stresses, and our own optimiser moves the atoms and the cell, with the stress corrected for the finite cutoff.", "caveats": ["Holding 4f in the core can leave false steps in formation energy against La and Lu, which keep it in the valence. We haven't measured them in BEEF-vdW. A frozen 4f shell overstates the lanthanides' contraction. In our r²SCAN tests against measured cells, insulators' volumes were typically 2% too large with Pr or Nd and 1 to 2% too small with Dy to Tm, against 0.5% too large with Y, La or Lu.", "Our PAW files hold the 4f electrons of Sm in the core, as those of a trivalent ion, so its 4f moments and levels are left out unless a method treats that shell by name."]}, "notes": ["Sm is calculated as trivalent, with its 4f electrons held in the core, so their moment and levels are left out.", "Holding 4f in the core can leave false steps in formation energy against La and Lu, which keep it in the valence. We haven't measured them in BEEF-vdW. A frozen 4f shell overstates the lanthanides' contraction. In our r²SCAN tests against measured cells, insulators' volumes were typically 2% too large with Pr or Nd and 1 to 2% too small with Dy to Tm, against 0.5% too large with Y, La or Lu."], "structure": {"cell": {"a": 5.822, "b": 8.053, "c": 5.564}, "sites": [["Sm", "4c", 0.0586, 0.25, 0.4831], ["Sc", "4a", 0, 0, 0], ["O", "4c", 0.4534, 0.25, 0.617], ["O", "8d", 0.1971, 0.5614, 0.6954]], "relaxed_in": "BEEF-vdW", "starting_structure": "a measured one from the Crystallography Open Database", "before_relaxation": {"space_group": "Pnma", "cell": {"a": 5.762, "b": 7.967, "c": 5.534}, "sites": [["Sm", "4c", 0.0569, 0.25, 0.4854], ["Sc", "4a", 0, 0, 0], ["O", "4c", 0.4512, 0.25, 0.6118], ["O", "8d", 0.1944, 0.5606, 0.6986]]}}, "values": {"volume_Å3_per_atom": 13.04, "density_g_per_cm3": 6.2, "formation_energy_eV_per_atom": -3.543, "band_gap_eV": 4.41, "least_direct_gap_eV": 4.41, "magnetic_order_without_4f_moments": "none"}, "measured": ["Measured at an unlisted temperature: a = 5.762 Å, b = 7.967 Å and c = 5.534 Å (Liferovich and Mitchell, Journal of Solid State Chemistry 177, 2188, 2004; COD 1532830). The relaxed volume is 2.7% larger. In the measured cell, the relaxed fractional coordinates put every atom within 0.04 Å of its measured place."], "notes_on_the_results": {"notes": ["Relaxed SmScO₃: space group Pnma, 20 atoms in the primitive cell, 13.04 Å³ per atom, 6.20 g/cm³", "Neighbours: Sm has 8 O at 2.31 to 2.89 Å [1 more O at 3.40 Å]. Sc has 6 O (2 at 2.11 and 4 at 2.13 Å) [ScO₆ octahedron]. O1 has 2 Sc at 2.13 Å and 2 Sm at 2.31 and 2.42 Å. O2 has 2 Sc at 2.11 and 2.13 Å (144° apart) and 3 Sm (1 at 2.35, 1 at 2.63 and 1 at 2.89 Å). The shortest Sm–Sc distance is 3.27 Å and Sm–Sm 3.90 Å.", "Formation energy: −3.543 eV per atom, from rhombohedral Sm (space group R-3m), hcp Sc (space group P6_3/mmc, ferromagnetic in BEEF-vdW, unlike the real metal) and O₂ molecules.", "Magnetism: no moments survive from a start with parallel spins. Sm's 4f moment is left out, since its 4f electrons are held in the core.", "Band gap (BEEF-vdW): 4.41 eV, direct, at Γ."]}, "run_times": {"this_calculation": ["VASP, BEEF-vdW single point, 2 runs (20 atoms): 87 s (24 k-points, spin-polarised, light settings) and 2.5 min (90 k-points) on 32 vCPUs (AMD EPYC).", "The learned potential PET-OMat, finite-difference Hessian to precondition DFT's relaxation (20 atoms): 10 s on 4 vCPUs (Intel Xeon).", "VASP, BEEF-vdW relaxation (20 atoms, 24 k-points, 3 steps): 2.7 min on 32 vCPUs (AMD EPYC).", "VASP, BEEF-vdW single point with band energies (20 atoms, 36 k-points, bands at 76 k-points): 3.0 min on 32 vCPUs (AMD EPYC).", "Together these used 5.1 vCPU-hours."]}}